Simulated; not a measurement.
{"formula": "Ba7Cl2F12", "space_group": "P-6", "property": "Seebeck coefficient against doping and temperature", "of": {"carriers": "holes"}, "method": {"name": "Boltzmann equation at a constant relaxation time, on HSE06's bands with spin–orbit coupling, as our own script fitted them to its levels and r²SCAN's", "program": "The DFT code and BoltzTraP2 26.3.1", "known_error": "In our only tests with gaps over 1 eV in r²SCAN, on three oxides and TiCoSb, whose gaps reach 2.2 eV, it fell short of all 14 measured coefficients, typically by a third. Our checks add no k-points between the lines that a note describes, so a value can occasionally be off by several times what they show, above all where many bands cross near an edge, as in a supercell."}, "notes": ["Each mass is that of one parabolic band with as many holes and the same conductivity or Seebeck coefficient.", "While one sign of carrier conducts, the coefficient depends on how the relaxation time changes with energy, and not on its length. The second set of values has scattering in proportion to the density of states, which in doped crystals missed measurements by more, nearly always falling short, and sometimes had the wrong sign.", "The highest power factor is sought among the dopings of 10¹⁷ to 10²¹ per cm³ that give the coefficient the carriers' own sign, and leave the Fermi level within 0.5 eV of the gap.", "Doping only moves the Fermi level in the static crystal's bands, which is crude at 10²¹ per cm³. Phonon drag and polarons are left out, and whether the crystal can be so doped or so heated isn't calculated.", "The remaining notes are on the crystal's structure and ground state.", "The gap of a halide in r²SCAN is typically 25 to 35% too narrow, by our tests."], "caution": "Some of these results are doubtful; see the notes after them.", "values": {"net_doping_per_cm3": [1e+18, 1e+19, 1e+20, 1e+21], "seebeck_coefficient_microvolt_per_K": {"300 K": [673, 474, 274, 64], "600 K": [726, 528, 329, 132], "900 K": [772, 573, 375, 180]}, "seebeck_coefficient_with_scattering_by_density_of_states_microvolt_per_K": {"300 K": [680, 482, 280, 44], "600 K": [712, 513, 314, 107], "900 K": [750, 552, 353, 154]}, "seebeck_coefficient_by_axis_microvolt_per_K": {"a": {"300 K": [null, null, null, null], "600 K": [null, null, null, null], "900 K": [null, null, null, null]}, "c": {"300 K": [672, 474, 273, 62], "600 K": [725, 527, 328, 130], "900 K": [770, 572, 374, 178]}}, "conductivity_over_relaxation_time_1e18_per_ohm_m_s": {"300 K": [0.0048, 0.048, 0.47, 3.4], "600 K": [0.0026, 0.026, 0.25, 1.9], "900 K": [0.0016, 0.016, 0.15, 1.3]}, "conductivity_over_relaxation_time_by_axis_1e18_per_ohm_m_s": {"a": {"300 K": [null, null, null, null], "600 K": [null, null, null, null], "900 K": [null, null, null, null]}, "c": {"300 K": [0.014, 0.14, 1.4, 10], "600 K": [0.0076, 0.076, 0.74, 5.7], "900 K": [0.0046, 0.046, 0.45, 3.8]}}, "fermi_level_below_the_valence_band_top_eV": {"300 K": [-0.16, -0.1, -0.04, 0.05], "600 K": [-0.37, -0.25, -0.13, 0.0], "900 K": [-0.6, -0.42, -0.24, -0.05]}, "conductivity_mass_in_electron_masses": {"300 K": [5.9, 5.9, 6.0, 8.2], "600 K": [11, 11, 11, 15], "900 K": [18, 18, 18, 22]}, "seebeck_mass_in_electron_masses": {"300 K": [4.0, 4.0, 3.8, 2.2], "600 K": [3.0, 3.0, 3.0, 2.5], "900 K": [2.9, 2.9, 2.9, 2.7]}, "highest_power_factor_over_relaxation_time_1e10_W_per_m_K2_s": {"300 K": 4.1, "600 K": 4.0, "900 K": 4.2}, "doping_at_that_power_factor_per_cm3": {"300 K": 3e+20, "600 K": 5e+20, "900 K": 8e+20}, "seebeck_coefficient_at_that_power_factor_microvolt_per_K": {"300 K": 191, "600 K": 197, "900 K": 196}, "gap_of_these_bands_eV": 7.57}, "structure": {"cell": {"a": 10.638, "c": 4.166}, "sites": [["Ba", "1a", 0, 0, 0], ["Ba", "3j", 0.409, 0.1095, 0], ["Ba", "3k", 0.1128, 0.7112, 0.5], ["Cl", "1c", "1/3", "2/3", 0], ["Cl", "1f", "2/3", "1/3", 0.5], ["F", "3j", 0.1217, 0.2767, 0], ["F", "3j", 0.4314, 0.3688, 0], ["F", "3k", 0.0494, 0.4358, 0.5], ["F", "3k", 0.2159, 0.1179, 0.5]], "relaxed_in": "r²SCAN", "starting_structure": "a calculated one from the Materials Project"}, "ground_state": {"method": "r²SCAN", "program": "dft", "energy_above_hull_meV_per_atom": 2, "magnetic_order": "none"}, "notes_on_the_results": {"notes": ["The holes are so heavy that they may hop rather than move in bands, which the calculation assumes.", "The bands are r²SCAN's, corrected by a fit to HSE06's own levels at 36 k-points. Near the edges the fit misses a point that is left out of it by about 3 meV, on average.", "The bands have a gap of 7.57 eV, against a gap of 6.67 eV in r²SCAN with spin–orbit coupling.", "Within 0.3 eV of their top, the valence bands have maxima at Γ (one valley), at Γ (one valley, 0.09 eV lower), at K (one valley, in one spin–orbit branch, 0.20 eV lower), at Γ (one valley, in one spin–orbit branch, 0.21 eV lower) and further off at other points. Valleys with a barrier of under 15 meV between them count as one. Where the coupling parts the spins, a valley that is named for a point may lie beside it. Where two bands cross, the interpolation can make the crossing look like a valley.", "The sums count the calculated bands' states within 1.2 eV of the band edges, with BoltzTraP2's limit on the Fermi function's argument (fd._FD_XMAX) set to 60. For the second set, our script finds the mean squared velocity at each energy in bins of 0.005 meV, on up to eight randomly shifted k-meshes.", "BoltzTraP2 interpolated the bands from 269 k-points that symmetry leaves distinct, and misses further points near the edges by about 1 meV. The crystal's lattice planes lie up to 9.2 Å apart, so each k-point near a band edge was put on a line of 16 across the zone, at right angles to those planes. As a check, the sums were repeated with lines of half as many, with other random shifts. That changes the given tables of Seebeck coefficients and conductivities by 5% or less, with a coefficient's size taken as at least 86 μV/K and at most 500. Any that it changes by over 5%, or doesn't give, is null, as is an axis's coefficient wherever its conductivity is. So is any mass or power factor that rests on one, or itself changes by over 10%, or whose best doping isn't settled. The values along an axis are null wherever it conducts under 2% as well as the best, since the fit's errors of a few meV can exceed the bands' own dispersion along it.", "The values without an axis are for grains of all orientations side by side. It can conduct under 5% as well in the plane of a and b as it does at best, so the coefficient there is of little use."]}, "run_times": {"this_property": ["r²SCAN+SOC single point with band energies, 5 runs (21 atoms, 54 k-points): from 23 s (bands at 6 k-points) to 66 s (bands at 47 k-points) on 16 vCPUs (AMD EPYC), summing to 2.9 min.", "Gaussian-process model of a hybrid's correction to the bands, 3 runs: 1 to 2 s each on 4 vCPUs, summing to 5 s.", "HSE06+SOC single point with band energies, 4 runs (21 atoms, 16 k-points, light settings): from 3.0 min (bands at 6 k-points) to 4.8 min (bands at 9 k-points) on 32 vCPUs (AMD EPYC), summing to 15 min.", "r²SCAN+SOC single point with band energies, 3 runs (21 atoms, 54 k-points): from 2.9 min (bands at 74 k-points) to 5.4 min (bands at 73 k-points) on 16 vCPUs (Intel Xeon), summing to 13 min.", "BoltzTraP2, band interpolation and Boltzmann transport, 2 runs (21 atoms, 42 bands): 45 s (269 irreducible k-points) and 74 s (146 irreducible k-points) on 4 vCPUs (AMD EPYC).", "BoltzTraP2, band interpolation and search for valleys (21 atoms, 42 bands, 55 irreducible k-points): 3 s on 4 vCPUs (AMD EPYC).", "Together these used 12 vCPU-hours."]}}